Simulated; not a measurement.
{"formula": "Cs2Al2Sb2O7", "space_group": "P-3m1", "property": "electric field gradients and quadrupole couplings", "method": {"name": "r²SCAN", "program": "dft", "known_error": "In our tests on 74 crystals, 83 quadrupole couplings of various elements lay typically 10% from the measured ones, and within 25% four times in five, though small ones can be far off."}, "notes": ["The gradients are for atoms at rest. Vzz is the tensor's principal value of largest size. A coupling is the size of eQVzz/h, for the isotope's tabulated quadrupole moment Q (Stone, IAEA, INDC(NDS)-0833, 2021). A site's number counts its element's sites in the structure's order.", "Spin–orbit coupling is left out, which can move the gradients at and beside Sb. In our tests it moved some heavy elements' by next to nothing, and Bi's in Bi₂Se₃ by over half.", "The remaining notes are on the crystal's structure and ground state.", "The gap in r²SCAN is typically 20 to 30% too narrow, by our tests."], "values": {"sites": {"Cs": {"Vzz_1e21_V_per_m2": 4.06, "asymmetry": 0.0, "isotope": "133Cs", "quadrupole_coupling_size_MHz": 0.337, "highest_NQR_line_MHz": 0.072}, "Al": {"Vzz_1e21_V_per_m2": -0.94, "asymmetry": 0.0, "isotope": "27Al", "quadrupole_coupling_size_MHz": 3.32, "highest_NQR_line_MHz": 0.996}, "Sb": {"Vzz_1e21_V_per_m2": -32.7, "asymmetry": 0.0, "Vzz_axis": "along c", "isotope": "121Sb", "quadrupole_coupling_size_MHz": 430, "highest_NQR_line_MHz": 129}, "O1": {"Vzz_1e21_V_per_m2": 3.28, "asymmetry": 0.0, "isotope": "17O", "quadrupole_coupling_size_MHz": 2.03, "highest_NQR_line_MHz": 0.61}, "O2": {"Vzz_1e21_V_per_m2": 7.73, "asymmetry": 0.18, "isotope": "17O", "quadrupole_coupling_size_MHz": 4.78, "highest_NQR_line_MHz": 1.43}}}, "structure": {"cell": {"a": 5.726, "c": 8.96}, "sites": [["Cs", "2d", "1/3", "2/3", 0.4024], ["Al", "2c", 0, 0, 0.1906], ["Sb", "2d", "1/3", "2/3", 0.8546], ["O", "1a", 0, 0, 0], ["O", "6i", 0.1671, 0.8329, 0.7372]], "relaxed_in": "r²SCAN", "starting_structure": "a calculated one from the Materials Project"}, "ground_state": {"method": "r²SCAN", "program": "dft", "energy_above_hull_meV_per_atom": 0, "magnetic_order": "none"}, "notes_on_the_results": {"notes": ["By Löwdin's projections, Sb's p orbital along the axis of Vzz holds 0.91 electrons, and the two across it 0.53 each on average. These counts move charge from anions to cations, so they compare only between sites with like neighbours, and to about 0.03 electron. In our tests such counts followed large changes of a gradient, but not always those of about 10%."]}, "run_times": {"this_property": ["r²SCAN single point with electric field gradients (13 atoms, 240 k-points): 11 s on 4 vCPUs (AMD EPYC).", "r²SCAN single point (13 atoms, 240 k-points): 13 s on 4 vCPUs (AMD EPYC).", "Together these used 96 vCPU-seconds."]}}